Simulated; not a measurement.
{"formula": "MgGeO3", "space_group": "Cmcm", "property": "Bader charges", "method": {"name": "r²SCAN, with Bader's analysis of the density", "program": "our DFT code", "known_error": "In our tests on over 100 crystals, our DFT code's and VASP's mean charges of an element differed by 0.01 e in the median, and by about 0.3 e at most, in perchlorates, where our DFT code's match a calculation with all the electrons."}, "notes": ["A Bader charge is not an oxidation state: in a salt it's usually smaller, and in an alloy it also counts how the atoms share the space.", "Our own script averages the atoms' charges, and gives any maximum of the density on a bond between two like atoms of a non-metal or metalloid to those atoms.", "The remaining notes are on the crystal's structure and ground state.", "The gap in r²SCAN is typically 20 to 30% too narrow, by our tests."], "caution": "The crystal's structure or ground state is in some doubt; see the notes after the results.", "structure": {"cell": {"a": 2.809, "b": 9.342, "c": 6.931}, "sites": [["Mg", "4c", 0, 0.26, 0.25], ["Ge", "4a", 0, 0, 0], ["O", "4c", 0, 0.9169, 0.25], ["O", "8f", 0, 0.3691, 0.5599]], "relaxed_in": "r²SCAN", "starting_structure": "a calculated one from the Materials Project"}, "values": {"mean_charges_e": {"Mg": 1.77, "Ge": 2.52, "O": -1.43}, "mean_basin_volumes_Å3": {"Mg": 4.7, "Ge": 6.0, "O": 11.6}}, "ground_state": {"method": "r²SCAN", "program": "our DFT code", "energy_above_hull_meV_per_atom": 140, "magnetic_order": "none"}, "notes_on_the_results": {"notes": ["The remaining notes are on the crystal's structure and ground state.", "The crystal lies 140 meV per atom above another structure of this formula, a measured one (COD 9000963) in space group C2/c."]}, "run_times": {"this_property": ["Our DFT code, r²SCAN single point with Bader charges (10 atoms, 432 k-points): 12 s on 4 vCPUs (AMD EPYC)."]}}